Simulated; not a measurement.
{"formula": "LiTaO3", "space_group": "Pnma", "property": "core-level shift in X-ray photoemission", "of": {"line": "Ta 4f", "reference": "tantalum, in space group 229"}, "method": {"name": "r²SCAN without spin–orbit coupling, with a core electron taken out of one atom in a supercell of 80 atoms, and the valence electrons relaxed (ΔSCF). Our own script subtracts the reference crystal's result", "program": "VASP 6.6.1, with our DFT code and pydefect 0.10.1 for a charged supercell's images", "known_error": "In our tests on 16 lines of oxides with a gap, 11 shifts were 0.4 to 1.5 eV above the measured ones, by 1.1 on average, and the others, which were Ti's and those of the narrow-gap Bi₂O₂Se, were up to 0.8 below them."}, "notes": ["The hole leaves the supercell charged. The screening part includes a correction of +0.49 eV for its periodic images, with the electrons' permittivity of 3.5 to 5.4 that our DFT code gives in r²SCAN.", "Counted from the valence band's top, as the known error's measurements of such crystals are too, a shift tells as much of that top as of the atom's charge. Counted from the Fermi level, as most spectra are, the line would lie higher by up to that top's real distance from the conduction band. The top is r²SCAN's, whose error differs between kinds of state, so a small shift between two crystals with unlike tops may be the functional's.", "A positive shift is a higher binding energy than the reference's. The initial-state part is from the level's depth in the ground state, and the screening part is positive where the hole is screened less well than in the reference. Satellites, vibrations and surfaces are left out.", "The level's depth is from the crystal's own cell, and the screening part from two runs of the supercell with the same settings, with the hole and without. There the hole's atom is a species of its own, and the others may have softer PAW files.", "The reference was calculated at its measured structure.", "The remaining notes are on the crystal's structure and ground state.", "In a wide-gap oxide of Ti, V, Nb, Ta, Mo or W, the gap in r²SCAN is typically 0 to 15% below the measured edge of absorption, by our tests."], "structure": {"cell": {"a": 5.076, "b": 8.499, "c": 4.702}, "sites": [["Li", "4a", 0, 0, 0], ["Ta", "4c", 0.0564, 0.25, 0.4431], ["O", "4c", 0.3917, 0.25, 0.6924], ["O", "8d", 0.2022, 0.6023, 0.7068]], "relaxed_in": "r²SCAN", "starting_structure": "a calculated one from the Materials Project"}, "values": {"binding_energy_from_the_valence_band_top_eV": 23.96, "binding_energy_shift_eV": 2.36, "initial_state_part_eV": 0.51, "screening_part_eV": 1.85, "counted_from": "the valence band's top", "reference_counted_from": "the Fermi level"}, "ground_state": {"method": "r²SCAN", "program": "our DFT code", "energy_above_hull_meV_per_atom": 111, "magnetic_order": "none"}, "notes_on_the_results": {"notes": ["The remaining notes are on the crystal's structure and ground state.", "The crystal lies 111 meV per atom above another structure of this formula, a measured one (COD 2101846) in space group R3c."]}, "run_times": {"this_property": ["Our DFT code, r²SCAN DFPT permittivity and Born charges with their ground state (20 atoms, 48 k-points, further k-points of its own for the field's response): 10 s on 16 vCPUs (AMD EPYC).", "pydefect, image-charge correction: 1 s on 4 vCPUs (AMD EPYC).", "Its runs, timed or not, include those on its reference."]}}